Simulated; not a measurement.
{"formula": "TiSnO3", "space_group": "R-3", "property": "point defect", "of": {"defect": "Sn vacancy"}, "method": {"name": "HSE06 supercell at one k-point, with the atoms held where r²SCAN+rVV10 left them after a search in PBEsol, and corrected for its size", "program": "VASP 6.6.1, with our DFT code for the band gap and the permittivities, and pydefect 0.10.1 for the correction"}, "notes": ["Charges from +2 to −2 were calculated, in a supercell of 60 atoms whose images lie 10.1 Å apart. There, at one mean-value k-point, away from Γ, VASP relaxed 19 defect structures with PBEsol, and then, with r²SCAN+rVV10, the best at each charge that the defect held. A relaxation stops, often at its first step in the second functional, once it is predicted to gain under 4 meV more in the first or 8 meV in the second, and that gain is counted. One that runs out of steps may have up to 50 meV left. The size correction (after Kumagai and Oba) uses a static permittivity of 10 to 30 by axis.", "At a charge of 0 or above, the vacancy's holes can bond the anions around it in many ways. So further starting structures brought those anions together, or moved one towards the empty site. The most promising new structures, if any, were also relaxed in r²SCAN+rVV10, and count where it finds them clearly lower. A still lower one isn't ruled out.", "A shallow level's depth isn't the hybrid's own, since the model takes its mass and permittivity from the study in r²SCAN.", "The remaining notes are on the crystal's structure and ground state.", "The gap in r²SCAN+rVV10 is typically 20 to 30% too narrow, by our tests."], "caution": "Some of these results are doubtful; see the notes after them.", "structure": {"cell": {"a": 5.061, "c": 20.541}, "sites": [["Ti", "6c", 0, 0, 0.1701], ["Sn", "6c", 0, 0, 0.393], ["O", "18f", 0.0012, 0.3554, 0.5519]], "relaxed_in": "r²SCAN+rVV10", "starting_structure": "a calculated one from the Materials Project"}, "values": {"host_band_gap_eV": 1.89, "stable_charges": [0, -1, -2], "transition_levels": [{"charges": "0/-1", "above_valence_band_eV": 0.01, "below_conduction_band_eV": 1.88, "kind": "shallow acceptor"}, {"charges": "-1/-2", "above_valence_band_eV": 0.06, "below_conduction_band_eV": 1.83, "kind": "shallow acceptor"}]}, "ground_state": {"method": "r²SCAN+rVV10", "program": "our DFT code", "energy_above_hull_meV_per_atom": 27, "magnetic_order": "none"}, "notes_on_the_results": {"notes": ["VASP then ran HSE06 on two of the defect's structures and on the perfect cell, with the atoms held. Those are the states that were stable in r²SCAN or might become so, and the hybrid hasn't tested any other charge. The valence-band top is the perfect cell's highest level, moved by r²SCAN's step from its k-point to the true top, and the gap of 1.9 eV is HSE06's by our DFT code. These values leave out spin–orbit coupling, which hardly changes the ground state's gap.", "As the Fermi level rises through the gap, the defect's charge goes from 0 to −1, then −2. (0/−1) is shallow: no deeper state of its hole was found, and a hydrogen-like model with a calculated band mass of 0.44 free-electron masses binds it by roughly 0.014 eV. (−1/−2) is shallow: no deeper state of its hole was found, and a hydrogen-like model with a calculated band mass of 0.44 free-electron masses binds it by roughly 0.057 eV. No positive state was found to be stable in the gap.", "Counting from the valence-band top, the study from r²SCAN+rVV10's energies, in the same gap, has (0/−1) shallow, about 0.014 eV from the valence-band top by a hydrogen-like model; (−1/−2) shallow, about 0.057 eV from the valence-band top by a hydrogen-like model.", "At a charge of −2, its 3 nearest O (at first 2.12 Å away) move about 0.15 Å outwards.", "In HSE06 some of the charge is in a band at a charge of −1, so that state is left out.", "These further numbers aren't settled. A state at a charge of −1 isn't counted, since some of the charge is in a band. If it is counted, then by HSE06's own states, at −1 and −2, (−1/−2) lies 0.25 eV inside the valence band. The energy of so spread a hole depends on the cell. At its one k-point, the perfect crystal's highest filled level lies 0.44 eV below the valence-band top, and the hole gains up to 0.14 eV by exchange with itself."], "on_the_method": {"known_error": "This sort of defect wasn't checked systematically, but donors' levels deeper than 0.1 eV were 0.3 eV from measured ones on average, and anion vacancies' 0.5 eV."}}, "run_times": {"this_property": ["Our DFT code, r²SCAN single point, 2 runs (10 atoms): 6 s (81 k-points) and 10 s (256 k-points) on 4 vCPUs (AMD EPYC).", "Our DFT code, r²SCAN single point with band energies, 3 runs (10 atoms, 81 k-points): from 8 s (bands at 33 k-points) to 10 s (bands at 69 k-points) on 4 vCPUs (AMD EPYC), summing to 26 s.", "Our DFT code, HSE06 single point with band energies (10 atoms, 108 k-points, bands at 2 k-points): 52 s on 16 vCPUs (Intel Xeon).", "Our DFT code, r²SCAN single point with band energies (10 atoms, 196 k-points, bands at 4 k-points): 5 s on 4 vCPUs (AMD EPYC 9R45).", "Our DFT code, r²SCAN DFPT Γ-point phonons, permittivity and Born charges with their ground state (10 atoms, 108 k-points, further k-points of its own for the field's response): 67 s on 4 vCPUs (Intel Xeon 6975P-C).", "pydefect, finite-size charge corrections, 19 runs: 1 to 3 s each on 4 vCPUs, summing to 41 s.", "Its runs, timed or not, include those on the perfect crystal, and the semilocal search for the defect's structures."]}}